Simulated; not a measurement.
{"formula": "Ti2CrCo", "space_group": "P4/mmm", "property": "electric field gradients and quadrupole couplings", "method": {"name": "r²SCAN", "program": "dft", "known_error": "In our tests on 74 crystals, none a known magnet or with a U, 83 quadrupole couplings lay typically 10% from the measured ones, but small ones can be far off, and in four salts with nearly degenerate d orbitals Fe's Mössbauer splittings were mostly 1.6 to 3 times too large."}, "notes": ["The gradients are for atoms at rest. Vzz is the tensor's principal value of largest size. A coupling is the size of eQVzz/h, for the isotope's tabulated quadrupole moment Q (Stone, IAEA, INDC(NDS)-0833, 2021).", "The gradients are those of the magnetic state, whose order, uneven filling of the orbitals or slight distortion can give a site a gradient or an asymmetry that the structure's symmetry forbids. Where it makes a site's atoms differ, the largest is given. An NQR line leaves out the hyperfine field of that order, which would split it.", "The remaining notes are on the crystal's structure and ground state.", "r²SCAN puts the magnetic metals Cr, Fe and Co too low in energy beside many of their compounds, so one that has been made can seem unstable, most of all where that element is among its competing phases.", "r²SCAN can give a metal moments that are too large, or that the real one lacks, and can choose the wrong order."], "caution": "Some of these results are doubtful; see the notes after them.", "structure": {"cell": {"a": 4.27, "c": 2.995}, "sites": [["Ti", "2e", 0, 0.5, 0.5], ["Cr", "1a", 0, 0, 0], ["Co", "1c", 0.5, 0.5, 0]], "relaxed_in": "r²SCAN", "starting_structure": "a calculated one from the Alexandria database"}, "values": {"sites": {"Ti": {"Vzz_1e21_V_per_m2": 0.6, "asymmetry": 0.53, "isotope": "49Ti", "quadrupole_coupling_size_MHz": 3.55, "highest_NQR_line_MHz": 0.739}, "Cr": {"Vzz_1e21_V_per_m2": -2.49, "asymmetry": 0.0, "isotope": "53Cr", "quadrupole_coupling_size_MHz": 9.02, "highest_NQR_line_MHz": 4.51}, "Co": {"Vzz_1e21_V_per_m2": 2.86, "asymmetry": 0.0, "Vzz_axis": "along c", "isotope": "59Co", "quadrupole_coupling_size_MHz": 29.0, "highest_NQR_line_MHz": 6.22}}}, "ground_state": {"method": "r²SCAN", "program": "dft", "energy_above_hull_meV_per_atom": 73, "magnetic_order": "ferromagnetic"}, "notes_on_the_results": {"notes": ["By Löwdin's projections, Co's d orbitals hold 7.83 electrons, and dxy + dx²−y² − (dxz + dyz)/2 − dz² is +0.02, with z along the axis of Vzz. These counts move charge from anions to cations, so they compare only between sites with like neighbours, and to about 0.03 electron. A positive imbalance makes Vzz more positive, but uneven p orbitals, which aren't counted, often outweigh it.", "At Ti and Cr, a coarser mesh of k-points may change the gradient by up to a quarter, or by 0.04 × 10²¹ V/m² where it is small."]}, "run_times": {"this_property": ["r²SCAN single point with electric field gradients, 2 runs (4 atoms, spin-polarised): 50 s (7,056 k-points) and 53 s (17,576 k-points) on 16 vCPUs.", "r²SCAN single point (4 atoms, 3,630 k-points, spin-polarised): 2.1 min on 4 vCPUs (Intel Xeon).", "Together these used 36 vCPU-minutes."]}}